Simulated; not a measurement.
{"formula": "Na6WP4", "space_group": "P6_3mc", "property": "infrared spectrum", "method": {"name": "r²SCAN, from the harmonic vibrations at Γ and the Born charges", "program": "dft", "known_error": "In our tests of r²SCAN on 200 measured infrared and Raman lines of 41 crystals, half of the frequencies were within 1.6% and nine in ten within 7%, soft ones worst, but no intensity was compared with a measurement."}, "notes": ["By symmetry, the optical modes are 11E2, seen in Raman spectra alone; 7A1 + 10E1, seen in both Raman and infrared spectra; and 3A2 + 8B1 + 3B2, seen in neither.", "Only a few kinds of bond are examined in naming a mode's motion, so it may also stretch others.", "The lines are at their harmonic, transverse frequencies. Stability away from Γ wasn't calculated. Intensities are areas, averaged over directions and for a mole of the formula as it's written. A relative one has the largest as 100, and is null where symmetry forbids the line. Brackets give the direction of the field that is absorbed. Only the main shares of the kinetic energy are given.", "The values leave out spin–orbit coupling.", "The remaining notes are on the crystal's structure and ground state.", "The gap in r²SCAN is typically 20 to 30% too narrow, by our tests."], "structure": {"cell": {"a": 9.117, "c": 7.142}, "sites": [["Na", "6c", 0.1477, 0.8523, 0], ["Na", "6c", 0.4676, 0.5324, 0.3228], ["W", "2b", "1/3", "2/3", 0.7107], ["P", "2b", "1/3", "2/3", 0.0329], ["P", "6c", 0.1946, 0.8054, 0.6083]], "relaxed_in": "r²SCAN", "starting_structure": "a calculated one from the Materials Project"}, "values": {"infrared_active_lines": 17, "strongest_line_cm-1": 399, "its_intensity_km_per_mol": 902, "total_intensity_km_per_mol": 3019, "highest_polar_longitudinal_frequency_cm-1": 434, "lines": [{"frequency_cm-1": 81, "symmetry": "B1", "relative_intensity": null, "raman_active": false, "kinetic_energy": "W 65%, P 25%", "motion": "shifts WP₄ groups"}, {"frequency_cm-1": 85, "symmetry": "E2", "relative_intensity": null, "raman_active": true, "kinetic_energy": "W 63%, P 25%", "motion": "shifts WP₄ groups"}, {"frequency_cm-1": 98, "symmetry": "E1 (⊥ c)", "relative_intensity": 0, "raman_active": true, "kinetic_energy": "Na 75%, P 23%"}, {"frequency_cm-1": 99, "symmetry": "E2", "relative_intensity": null, "raman_active": true, "kinetic_energy": "Na 72%, P 24%"}, {"frequency_cm-1": 108, "symmetry": "A2", "relative_intensity": null, "raman_active": false, "kinetic_energy": "P 67%, Na 33%", "motion": "turns WP₄ groups"}, {"frequency_cm-1": 113, "symmetry": "E2", "relative_intensity": null, "raman_active": true, "kinetic_energy": "Na 87%"}, {"frequency_cm-1": 120, "symmetry": "B2", "relative_intensity": null, "raman_active": false, "kinetic_energy": "Na 88%"}, {"frequency_cm-1": 122, "symmetry": "A1 (∥ c)", "relative_intensity": 11, "raman_active": true, "kinetic_energy": "Na 73%, W 24%"}, {"frequency_cm-1": 124, "symmetry": "E1 (⊥ c)", "relative_intensity": 3, "raman_active": true, "kinetic_energy": "Na 68%, P 18%"}, {"frequency_cm-1": 127, "symmetry": "B2", "relative_intensity": null, "raman_active": false, "kinetic_energy": "P 61%, Na 39%", "motion": "turns WP₄ groups"}, {"frequency_cm-1": 130, "symmetry": "B1", "relative_intensity": null, "raman_active": false, "kinetic_energy": "Na 91%"}, {"frequency_cm-1": 131, "symmetry": "E2", "relative_intensity": null, "raman_active": true, "kinetic_energy": "Na 88%"}, {"frequency_cm-1": 134, "symmetry": "A2", "relative_intensity": null, "raman_active": false, "kinetic_energy": "Na 100%"}, {"frequency_cm-1": 141, "symmetry": "E1 (⊥ c)", "relative_intensity": 17, "raman_active": true, "kinetic_energy": "Na 88%"}, {"frequency_cm-1": 149, "symmetry": "E2", "relative_intensity": null, "raman_active": true, "kinetic_energy": "Na 70%, P 29%"}, {"frequency_cm-1": 151, "symmetry": "A1 (∥ c)", "relative_intensity": 16, "raman_active": true, "kinetic_energy": "Na 94%"}, {"frequency_cm-1": 153, "symmetry": "B1", "relative_intensity": null, "raman_active": false, "kinetic_energy": "Na 92%"}, {"frequency_cm-1": 161, "symmetry": "E2", "relative_intensity": null, "raman_active": true, "kinetic_energy": "Na 86%"}, {"frequency_cm-1": 161, "symmetry": "E1 (⊥ c)", "relative_intensity": 8, "raman_active": true, "kinetic_energy": "Na 73%, P 24%"}, {"frequency_cm-1": 165, "symmetry": "A1 (∥ c)", "relative_intensity": 0, "raman_active": true, "kinetic_energy": "Na 98%"}, {"frequency_cm-1": 169, "symmetry": "E1 (⊥ c)", "relative_intensity": 16, "raman_active": true, "kinetic_energy": "Na 88%"}, {"frequency_cm-1": 179, "symmetry": "A1 (∥ c)", "relative_intensity": 5, "raman_active": true, "kinetic_energy": "Na 80%"}, {"frequency_cm-1": 179, "symmetry": "E1 (⊥ c)", "relative_intensity": 4, "raman_active": true, "kinetic_energy": "Na 53%, P 47%"}, {"frequency_cm-1": 181, "symmetry": "E2", "relative_intensity": null, "raman_active": true, "kinetic_energy": "Na 70%, P 29%"}, {"frequency_cm-1": 185, "symmetry": "B1", "relative_intensity": null, "raman_active": false, "kinetic_energy": "Na 89%"}, {"frequency_cm-1": 190, "symmetry": "E1 (⊥ c)", "relative_intensity": 10, "raman_active": true, "kinetic_energy": "Na 66%, P 30%"}, {"frequency_cm-1": 195, "symmetry": "E2", "relative_intensity": null, "raman_active": true, "kinetic_energy": "Na 83%"}, {"frequency_cm-1": 205, "symmetry": "B1", "relative_intensity": null, "raman_active": false, "kinetic_energy": "Na 98%"}, {"frequency_cm-1": 209, "symmetry": "A2", "relative_intensity": null, "raman_active": false, "kinetic_energy": "Na 68%, P 32%"}, {"frequency_cm-1": 217, "symmetry": "B2", "relative_intensity": null, "raman_active": false, "kinetic_energy": "Na 73%, P 27%"}, {"frequency_cm-1": 220, "symmetry": "E1 (⊥ c)", "relative_intensity": 33, "raman_active": true, "kinetic_energy": "P 75%, Na 21%", "motion": "bends WP₄ groups"}, {"frequency_cm-1": 220, "symmetry": "E2", "relative_intensity": null, "raman_active": true, "kinetic_energy": "P 89%", "motion": "bends WP₄ groups"}, {"frequency_cm-1": 222, "symmetry": "A1 (∥ c)", "relative_intensity": 26, "raman_active": true, "kinetic_energy": "P 73%, Na 23%", "motion": "bends WP₄ groups"}, {"frequency_cm-1": 226, "symmetry": "B1", "relative_intensity": null, "raman_active": false, "kinetic_energy": "P 78%, Na 16%", "motion": "bends WP₄ groups"}, {"frequency_cm-1": 229, "symmetry": "E2", "relative_intensity": null, "raman_active": true, "kinetic_energy": "P 73%, Na 27%", "motion": "bends WP₄ groups"}, {"frequency_cm-1": 230, "symmetry": "E1 (⊥ c)", "relative_intensity": 15, "raman_active": true, "kinetic_energy": "P 64%, Na 35%", "motion": "bends WP₄ groups"}, {"frequency_cm-1": 380, "symmetry": "E2", "relative_intensity": null, "raman_active": true, "kinetic_energy": "P 81%, W 19%", "motion": "stretches W–P antisymmetrically"}, {"frequency_cm-1": 391, "symmetry": "A1 (∥ c)", "relative_intensity": 71, "raman_active": true, "kinetic_energy": "P 82%, W 17%", "motion": "stretches W–P antisymmetrically"}, {"frequency_cm-1": 396, "symmetry": "B1", "relative_intensity": null, "raman_active": false, "kinetic_energy": "P 82%, W 16%", "motion": "stretches W–P antisymmetrically"}, {"frequency_cm-1": 399, "symmetry": "E1 (⊥ c)", "relative_intensity": 100, "raman_active": true, "kinetic_energy": "P 81%, W 17%", "motion": "stretches W–P antisymmetrically"}, {"frequency_cm-1": 433, "symmetry": "B1", "relative_intensity": null, "raman_active": false, "kinetic_energy": "P 99%", "motion": "stretches W–P symmetrically"}, {"frequency_cm-1": 434, "symmetry": "A1 (∥ c)", "relative_intensity": 0, "raman_active": true, "kinetic_energy": "P 100%", "motion": "stretches W–P symmetrically"}]}, "ground_state": {"method": "r²SCAN", "program": "dft", "energy_above_hull_meV_per_atom": 0, "magnetic_order": "none"}, "notes_on_the_results": {"notes": ["The Born charges, as means over directions and each element's atoms, are 1.04 for Na, 1.40 for W and −1.91 for P. A line's dipole needn't follow from the mean Born charges, since their principal values run from 0.25 to 1.55 for Na, from 1.19 to 1.83 for W and from −4.13 to −0.87 for P."]}, "run_times": {"this_property": ["r²SCAN DFPT Γ-point phonons, permittivity and Born charges with their ground state (22 atoms, 36 k-points, further k-points of its own for the field's response): 2.1 min on 16 vCPUs (Intel Xeon)."]}}